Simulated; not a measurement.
{"formula": "NbAl", "space_group": "Cmmm", "property": "electric field gradients and quadrupole couplings", "method": {"name": "r²SCAN", "program": "dft", "known_error": "In our tests on 74 crystals, 83 quadrupole couplings of various elements lay typically 10% from the measured ones, and within 25% four times in five, though small ones can be far off."}, "notes": ["The gradients are for atoms at rest. Vzz is the tensor's principal value of largest size. A coupling is the size of eQVzz/h, for the isotope's tabulated quadrupole moment Q (Stone, IAEA, INDC(NDS)-0833, 2021)."], "caution": "Some of these results are doubtful; see the notes after them.", "structure": {"cell": {"a": 3.738, "b": 4.216, "c": 4.234}, "sites": [["Nb", "2a", 0, 0, 0], ["Al", "2c", 0.5, 0, 0.5]], "relaxed_in": "r²SCAN", "starting_structure": "a calculated one, made by putting other elements into a structure from the Materials Project or the Crystallography Open Database and relaxing it with the learned potential PET-OMat"}, "values": {"sites": {"Nb": {"Vzz_1e21_V_per_m2": 6.2, "asymmetry": 0.01, "isotope": "93Nb", "quadrupole_coupling_size_MHz": 47.9, "highest_NQR_line_MHz": 7.99}, "Al": {"Vzz_1e21_V_per_m2": -2.87, "asymmetry": 0.03, "Vzz_axis": "along c", "isotope": "27Al", "quadrupole_coupling_size_MHz": 10.2, "highest_NQR_line_MHz": 3.05}}}, "ground_state": {"method": "r²SCAN", "program": "dft", "energy_above_hull_meV_per_atom": 49, "magnetic_order": "none"}, "notes_on_the_results": {"notes": ["By Löwdin's projections, Al's p orbital along the axis of Vzz holds 0.89 electrons, and the two across it 0.69 each on average. These counts move charge from anions to cations, so they compare only between sites with like neighbours, and to about 0.03 electron. In our tests an imbalance of under 0.2 electron followed the gradient poorly.", "At Nb, a coarser mesh of k-points may change the gradient by up to a quarter, or by 0.04 × 10²¹ V/m² where it is small."]}, "run_times": {"this_property": ["r²SCAN single point with electric field gradients (2 atoms, 30,056 k-points): 11 s on 16 vCPUs (AMD EPYC).", "r²SCAN single point with electric field gradients (2 atoms, 11,616 k-points): 16 s on 4 vCPUs (AMD EPYC).", "r²SCAN single point (2 atoms, 6,400 k-points): 13 s on 4 vCPUs (Intel Xeon).", "Together these used 4.9 vCPU-minutes."]}}